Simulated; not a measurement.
{"formula": "RbUOsO6", "space_group": "Imma", "property": "band gap", "method": {"name": "HSE06, without phonons or spin–orbit coupling", "program": "dft", "known_error": "In our one test on a magnet of a 4d or 5d metal HSE06's gap was about 2 eV wider than the measured one, and in 44 magnetic insulators of 3d metals it missed by 0.7 eV on average."}, "notes": ["Spin–orbit coupling, which is left out, may narrow this gap, as it does those of UO₃'s forms by 0.4 to 1.0 eV (Wei et al., 2025).", "Without it, HSE06's gaps for four of those are 0.3 to 1.3 eV wider than the measured ones.", "HSE06's band edges were sought on its k-mesh, at points where the ground state's bands lie at or near their edges, and where its own levels pointed to a narrower gap. So a place that symmetry doesn't fix is usually taken from those bands, and is only rough.", "HSE06 with spin–orbit coupling isn't set up here for magnets.", "Coordinates of k are in the reciprocal axes of the conventional cell.", "The remaining notes are on the crystal's structure and ground state.", "The ground state's two gaps alone don't show whether spin–orbit coupling has inverted the bands.", "The magnetic orders were compared without spin–orbit coupling, which is strong on Os, and can change which is lowest.", "r²SCAN can choose the wrong magnetic order, or give one to a crystal that really has none."], "caution": "Some of these results are doubtful; see the notes after them.", "values": {"band_gap_eV": 1.66, "gap_type": "indirect", "valence_top_at": "near k = (0.43, 0.04, 0.14)", "conduction_bottom_at": "zone-boundary point k = (0, 0, 1)", "least_direct_gap_eV": 1.72, "least_direct_gap_at": "zone-boundary point k = (0.5, 0, 0.5)", "band_gap_with_spin_orbit_eV": null}, "structure": {"cell": {"a": 7.28, "b": 7.826, "c": 10.552}, "sites": [["Rb", "4e", 0, 0.25, 0.595], ["U", "4a", 0, 0, 0], ["Os", "4c", 0.25, 0.25, 0.25], ["O", "4e", 0, 0.25, 0.2934], ["O", "4e", 0, 0.25, 0.9225], ["O", "16j", 0.2063, 0.0736, 0.1229]], "relaxed_in": "r²SCAN", "starting_structure": "a calculated one from the Alexandria database"}, "ground_state": {"method": "r²SCAN", "program": "dft", "energy_above_hull_meV_per_atom": 8, "band_gap_eV": 0.55, "band_gap_with_spin_orbit_eV": 0.34, "magnetic_order": "antiferromagnetic"}, "notes_on_the_results": {"notes": ["HSE06 can hold up moments and open a false gap in a compound of a 4d or 5d metal that is really a metal, as many ruthenates and molybdates are."]}, "run_times": {"this_property": ["HSE06 single point with band energies (18 atoms, 3×3×3 k-mesh, bands at 5 k-points, spin-polarised): 4.5 min on 16 vCPUs (Intel Xeon)."]}}